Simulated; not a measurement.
{"formula": "NiNb3Se6", "space_group": "P6_322", "property": "Bader charges", "method": {"name": "r²SCAN, with Bader's analysis of the density", "program": "our DFT code", "known_error": "In our tests on over 100 crystals, our DFT code's and VASP's mean charges of an element differed by 0.01 e in the median, and by about 0.3 e at most, in perchlorates, where our DFT code's match a calculation with all the electrons."}, "notes": ["A Bader charge is not an oxidation state: in a salt it's usually smaller, and in an alloy it also counts how the atoms share the space.", "Our own script averages the atoms' charges, and gives any maximum of the density on a bond between two like atoms of a non-metal or metalloid to those atoms.", "Electrons between the atoms, as in an electride, count as an atom's unless the density has a maximum there.", "The remaining notes are on the crystal's structure and ground state.", "Without a U, r²SCAN can turn an insulating sulfide or selenide with moments into a metal, as r²SCAN did GaV₄S₈ in our tests, though most such metals had no gap in HSE06 either.", "r²SCAN can give a metal moments that are too large, or that the real one lacks, and can choose the wrong order."], "structure": {"cell": {"a": 6.048, "c": 12.575}, "sites": [["Ni", "2c", "1/3", "2/3", 0.25], ["Nb", "2a", 0, 0, 0], ["Nb", "4f", "1/3", "2/3", 0.5007], ["Se", "12i", 0.0023, 0.3332, 0.8682]], "relaxed_in": "r²SCAN", "starting_structure": "a calculated one from the Materials Project"}, "values": {"mean_charges_e": {"Ni": 0.64, "Nb": 1.42, "Se": -0.82}, "mean_basin_volumes_Å3": {"Ni": 11.2, "Nb": 14.3, "Se": 24.2}}, "ground_state": {"method": "r²SCAN", "program": "our DFT code", "energy_above_hull_meV_per_atom": 6, "magnetic_order": "antiferromagnetic"}, "run_times": {"this_property": ["Our DFT code, r²SCAN single point with Bader charges (20 atoms, 256 k-points, spin-polarised): 83 s on 16 vCPUs (AMD EPYC)."]}}